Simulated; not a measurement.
{"material": "amorphous Er₂Hf₂O₇ on GaN", "family": "amorphous insulators on GaN and silicon carbide", "design": {"channel": "GaN", "host": "Hf", "guest": "Er", "share": 0.5, "nitrogen": 0}, "what": "one cell of amorphous Er₂Hf₂O₇", "formula": "Er18Hf18O63", "method": "Quenched from the melt with the learned potential PET-MAD, which also gave the vibrations, and relaxed with its cell in r²SCAN (our DFT code). The gap with vibrations is from one snapshot, so its difference from the gap at rest is noisy. A gap is at Γ. It passes over one filled level for every 20 anions, and up to as many empty ones that are spread over fewer than ten atoms. The optical permittivity is from r²SCAN in VASP.", "check_against_measurements": {"summary": "Barriers for holes were compared with 18 photoemission values from three groups, mostly of simple oxides on GaN. A change of insulator within one group's values was 0.63 eV off, against 1.03 eV for predicting no change, but among the metal oxides alone it was hardly better than predicting no change. Barriers for electrons failed the same check (1.6 eV off, no better than no change), and oxynitrides, the interface's own dipole and the other properties are unchecked.", "properties": {"barrier for holes": {"bar": "missed, with an error in a change of 0.63 eV, where 0.5 was allowed and predicting no change gives 1.03", "least_change_taken_as_resolved": "0.65 eV"}}, "failed": {"barrier for electrons": "an error in a change of 1.63 eV, against a bar of 0.50 and 1.60 for predicting no change"}}, "caveats": ["The learned potential treated Er as Y. DFT has Er with its 4f shell in the core, so the edges leave out any 4f levels.", "The hybrid's gaps of these glasses can miss those of real films by about 2 eV either way. Silica's is 9.9 eV against a measured 8.9 (Afanas'ev and Stesmans, 2000), and MgO's barriers on GaN are 2.3 eV for holes and 0.1 for electrons, against a measured 1.2 and 2.8 (Supardan and colleagues, 2019)."], "caution": "Some of these results are doubtful; see the notes after them.", "quench_ps": 13.8, "partly_crystallised": false, "density_g_cm3": 8.656, "optical_permittivity_zz": 3.85, "gap_ev": {"r2scan": 4.385, "hse06": 5.408, "dielectric_dependent_pbe0": 6.243, "dielectric_dependent_pbe0_with_vibrations": 5.862}, "cations": {"Er": {"anions_around": 6.556, "median_bond_angstrom": 2.267}, "Hf": {"anions_around": 5.889, "median_bond_angstrom": 2.081}}, "largest_force_left_ev_angstrom": 0.045, "structure_from_learned_potential": {"lattice_angstrom": [[11.239, 0.0, 0.0], [0.0, 11.239, 0.0], [0.0, 0.0, 11.239]], "sites_fractional": [["Er", 0.3316, 0.2424, 0.3987], ["O", 0.1329, 0.639, 0.5212], ["O", 0.0123, 0.7203, 0.2032], ["Hf", 0.0535, 0.6279, 0.0438], ["Er", 0.6851, 0.0538, 0.2423], ["Hf", 0.5857, 0.9607, 0.5607], ["Hf", 0.1225, 0.6736, 0.3378], ["Er", 0.5343, 0.3697, 0.9368], ["O", 0.438, 0.4322, 0.2738], ["O", 0.0719, 0.8608, 0.3796], ["O", 0.6059, 0.9437, 0.3838], ["Hf", 0.069, 0.4604, 0.5323], ["O", 0.0343, 0.1898, 0.3459], ["O", 0.6023, 0.2093, 0.8288], ["O", 0.4097, 0.2145, 0.5994], ["Hf", 0.7676, 0.4638, 0.1108], ["Hf", 0.3616, 0.6629, 0.8721], ["O", 0.9318, 0.3054, 0.8632], ["Er", 0.3939, 0.5988, 0.3739], ["Hf", 0.3155, 0.3719, 0.6592], ["O", 0.1985, 0.3361, 0.5197], ["O", 0.1468, 0.44, 0.0522], ["O", 0.464, 0.7869, 0.9328], ["O", 0.8414, 0.7513, 0.4064], ["Hf", 0.0961, 0.6418, 0.7589], ["Er", 0.5655, 0.5399, 0.6118], ["O", 0.2309, 0.9827, 0.1254], ["O", 0.5061, 0.1785, 0.2826], ["Hf", 0.034, 0.9787, 0.7175], ["Er", 0.8517, 0.8917, 0.0061], ["Er", 0.1241, 0.0276, 0.2891], ["O", 0.6951, 0.6243, 0.1333], ["O", 0.3043, 0.0653, 0.3354], ["O", 0.2832, 0.7621, 0.3776], ["Er", 0.0418, 0.3561, 0.2156], ["Er", 0.846, 0.7145, 0.5979], ["O", 0.1696, 0.4715, 0.7265], ["Er", 0.3291, 0.0685, 0.75], ["O", 0.237, 0.3024, 0.2348], ["O", 0.9602, 0.5531, 0.6541], ["Er", 0.6832, 0.6625, 0.3351], ["O", 0.2537, 0.729, 0.731], ["O", 0.1907, 0.6393, 0.925], ["O", 0.8765, 0.2914, 0.124], ["O", 0.5436, 0.6629, 0.4677], ["Hf", 0.1071, 0.9777, 0.0028], ["Hf", 0.313, 0.4372, 0.1291], ["O", 0.5832, 0.3624, 0.4801], ["O", 0.758, 0.8577, 0.1816], ["O", 0.4784, 0.399, 0.7419], ["O", 0.7496, 0.5669, 0.5091], ["O", 0.7242, 0.6426, 0.7445], ["Hf", 0.8973, 0.1832, 0.9881], ["O", 0.2341, 0.5836, 0.2273], ["O", 0.9392, 0.0727, 0.604], ["Hf", 0.9091, 0.8567, 0.2864], ["Er", 0.3759, 0.1184, 0.1197], ["O", 0.9811, 0.9763, 0.1461], ["O", 0.1813, 0.9949, 0.6187], ["O", 0.3851, 0.2994, 0.0433], ["O", 0.7186, 0.3796, 0.6579], ["O", 0.4021, 0.078, 0.9323], ["O", 0.5275, 0.9775, 0.135], ["O", 0.6285, 0.336, 0.1186], ["O", 0.944, 0.0203, 0.884], ["O", 0.4135, 0.9172, 0.5298], ["Hf", 0.8987, 0.1553, 0.453], ["O", 0.0084, 0.8021, 0.694], ["Er", 0.2391, 0.8223, 0.5602], ["Er", 0.5812, 0.7784, 0.09], ["O", 0.1736, 0.9907, 0.8415], ["Er", 0.1253, 0.3293, 0.8921], ["O", 0.044, 0.4991, 0.3611], ["Er", 0.4252, 0.8999, 0.3279], ["O", 0.7547, 0.0747, 0.0345], ["O", 0.7266, 0.4623, 0.3019], ["O", 0.6598, 0.118, 0.5799], ["Hf", 0.7657, 0.3979, 0.4758], ["O", 0.6865, 0.8499, 0.9218], ["O", 0.2529, 0.247, 0.7807], ["Hf", 0.5842, 0.2552, 0.6573], ["O", 0.9726, 0.5892, 0.8871], ["O", 0.8548, 0.0138, 0.354], ["O", 0.4072, 0.5281, 0.9862], ["O", 0.929, 0.3368, 0.5175], ["O", 0.4828, 0.658, 0.7405], ["O", 0.5266, 0.9515, 0.7452], ["O", 0.3783, 0.4948, 0.5425], ["Er", 0.584, 0.0354, 0.9204], ["O", 0.0323, 0.8088, 0.9846], ["O", 0.9382, 0.5134, 0.1213], ["Er", 0.8332, 0.4726, 0.7951], ["O", 0.6961, 0.841, 0.6288], ["O", 0.0766, 0.1712, 0.0165], ["Hf", 0.6073, 0.7804, 0.7785], ["O", 0.7527, 0.2352, 0.3681], ["O", 0.4973, 0.73, 0.2507], ["Hf", 0.5871, 0.3334, 0.2891], ["O", 0.7125, 0.4579, 0.941]]}, "structure_after_r2scan": {"lattice_angstrom": [[11.332, 0.171, -0.125], [0.171, 11.044, 0.157], [-0.125, 0.157, 11.09]], "sites_fractional": [["Er", 0.3373, 0.2398, 0.3931], ["O", 0.1268, 0.6401, 0.5208], ["O", 0.0063, 0.7228, 0.2045], ["Hf", 0.0625, 0.6242, 0.0475], ["Er", 0.6788, 0.0504, 0.2427], ["Hf", 0.5767, 0.9648, 0.5602], ["Hf", 0.1234, 0.6702, 0.3337], ["Er", 0.5429, 0.3728, 0.9404], ["O", 0.4271, 0.4214, 0.2779], ["O", 0.0764, 0.8654, 0.3807], ["O", 0.6023, 0.9348, 0.3835], ["Hf", 0.0702, 0.4592, 0.5318], ["O", 0.0367, 0.1879, 0.3407], ["O", 0.6071, 0.2109, 0.8381], ["O", 0.4129, 0.2115, 0.6003], ["Hf", 0.7713, 0.4676, 0.1183], ["Hf", 0.3628, 0.6667, 0.871], ["O", 0.9286, 0.3038, 0.8621], ["Er", 0.3974, 0.5953, 0.3664], ["Hf", 0.3175, 0.3695, 0.6568], ["O", 0.2055, 0.3358, 0.5119], ["O", 0.1492, 0.4289, 0.0423], ["O", 0.4675, 0.7874, 0.9333], ["O", 0.8439, 0.7522, 0.4117], ["Hf", 0.0961, 0.6402, 0.7557], ["Er", 0.5595, 0.5438, 0.6119], ["O", 0.2332, 0.9771, 0.1258], ["O", 0.5106, 0.1761, 0.2858], ["Hf", 0.0337, 0.9776, 0.7178], ["Er", 0.851, 0.8934, 0.0113], ["Er", 0.1309, 0.0285, 0.285], ["O", 0.7034, 0.6343, 0.135], ["O", 0.3103, 0.0607, 0.3325], ["O", 0.2832, 0.7551, 0.3715], ["Er", 0.0488, 0.3524, 0.2099], ["Er", 0.8412, 0.7167, 0.6033], ["O", 0.1679, 0.467, 0.7196], ["Er", 0.3249, 0.0643, 0.7504], ["O", 0.2408, 0.2876, 0.2244], ["O", 0.9563, 0.5521, 0.6525], ["Er", 0.6821, 0.6732, 0.3394], ["O", 0.2519, 0.7277, 0.7249], ["O", 0.1947, 0.6417, 0.9239], ["O", 0.8801, 0.2905, 0.1306], ["O", 0.5362, 0.6686, 0.4629], ["Hf", 0.1055, 0.9735, 0.0034], ["Hf", 0.3144, 0.4298, 0.1204], ["O", 0.5821, 0.3697, 0.4869], ["O", 0.7572, 0.8627, 0.1861], ["O", 0.4781, 0.3997, 0.7431], ["O", 0.7405, 0.5758, 0.5162], ["O", 0.7264, 0.6451, 0.7524], ["Hf", 0.8963, 0.1823, 0.9935], ["O", 0.2223, 0.586, 0.2043], ["O", 0.9375, 0.0788, 0.6044], ["Hf", 0.9105, 0.8615, 0.2923], ["Er", 0.3737, 0.1145, 0.1186], ["O", 0.9813, 0.9805, 0.1468], ["O", 0.1781, 0.9909, 0.6177], ["O", 0.3987, 0.2944, 0.0421], ["O", 0.7196, 0.3806, 0.6663], ["O", 0.3982, 0.0743, 0.9312], ["O", 0.5287, 0.9805, 0.1313], ["O", 0.6318, 0.343, 0.1255], ["O", 0.9424, 0.02, 0.8864], ["O", 0.4083, 0.9108, 0.5274], ["Hf", 0.9018, 0.1598, 0.4468], ["O", 0.0014, 0.8018, 0.6946], ["Er", 0.2366, 0.8211, 0.5523], ["Er", 0.5844, 0.7846, 0.09], ["O", 0.1729, 0.9904, 0.8427], ["Er", 0.1177, 0.3246, 0.8842], ["O", 0.0558, 0.4943, 0.3549], ["Er", 0.4242, 0.8902, 0.3305], ["O", 0.7536, 0.0752, 0.038], ["O", 0.7194, 0.4724, 0.3087], ["O", 0.6558, 0.1188, 0.579], ["Hf", 0.764, 0.4044, 0.4856], ["O", 0.6876, 0.8556, 0.9243], ["O", 0.2488, 0.2429, 0.7768], ["Hf", 0.5861, 0.2561, 0.6623], ["O", 0.983, 0.5783, 0.8865], ["O", 0.8477, 0.0189, 0.3542], ["O", 0.4111, 0.5254, 0.9852], ["O", 0.9311, 0.3405, 0.5135], ["O", 0.4841, 0.6613, 0.7414], ["O", 0.5222, 0.9582, 0.7457], ["O", 0.3767, 0.5021, 0.5413], ["Er", 0.5802, 0.0377, 0.9233], ["O", 0.0301, 0.8058, 0.985], ["O", 0.9431, 0.5118, 0.1222], ["Er", 0.8348, 0.4767, 0.8004], ["O", 0.6894, 0.8418, 0.629], ["O", 0.0766, 0.1706, 0.0168], ["Hf", 0.6067, 0.7818, 0.7827], ["O", 0.7502, 0.2433, 0.3741], ["O", 0.4954, 0.7256, 0.2429], ["Hf", 0.5888, 0.3326, 0.2958], ["O", 0.7171, 0.4593, 0.9457]]}, "notes_on_the_results": {"known_limit": "Against 12 measured cases on GaN and SiC, ten of this method's conduction edges were within about 0.8 eV, as often high as low. MgO's was about 3 eV too low, and that of an oxide of Al and Ti 1.5 eV too high. So a change in the barrier for electrons between insulators was no better than predicting none. Where our DFT code holds a lanthanide's 4f shell in the core, it uses pslibrary's PAW files with an added f projector. That projector was set by agreement with VASP, so a repeat in VASP isn't wholly independent. "}, "run_times": ["r²SCAN and HSE06 on the channel's crystal in our DFT code (4 atoms): 11 s on 16 vCPUs (Intel Xeon).", "melt, quench and vibrations of the glass with PET-MAD, 6 runs (99 atoms): 1,912 to 2,862 s each on 4 vCPUs (AMD EPYC).", "r²SCAN relaxation of the glass in our DFT code, 6 runs (99 atoms): 216 to 618 s each on 16 vCPUs (AMD EPYC, Intel Xeon).", "levels of the glass in our DFT code, once with HSE06 and twice with dielectric-dependent PBE0, 6 runs (99 atoms): 342 to 665 s each on 16 vCPUs (AMD EPYC, Intel Xeon).", "melt and quench of the insulator on the channel with PET-MAD, 10 runs (276 atoms): 792 to 3,692 s each on 16 vCPUs (AMD EPYC).", "r²SCAN relaxation of the stack in our DFT code, 10 runs (366 atoms): 374 to 838 s each on 16 vCPUs (AMD EPYC, Intel Xeon)."]}